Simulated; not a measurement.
{"formula": "TmZn", "space_group": "Pm-3m", "property": "the elastic constants, and the bulk, shear and Young's moduli, in a hybrid", "method": {"name": "small strains in a hybrid, starting from the crystal as relaxed in PBE0", "program": "dft", "run_in": "PBE0", "as_run": ["The DFT code strained the relaxed crystal in PBE0. Its stresses are corrected for a coarse k-mesh by runs of r²SCAN. r²SCAN has next to no gap there, so that correction is rough. With unscreened exchange a metal's shear constants may be further off."], "in_general": "The crystal is strained slightly along each independent direction, in the hybrid that relaxed it and its own magnetic order. Each cell's atoms are relaxed on a coarse k-mesh, and r²SCAN's change of stress on a fine one corrects for that, except in a magnetic or correlated insulator, or where a strain nearly closes r²SCAN's gap. The moduli are Hill's means at 0 K. The DFT code relaxes the crystal and each strained cell's atoms, and gives the stresses. Our own scripts combine them and fit the constants.", "caveats": ["Our PAW files hold the 4f electrons of Tm in the core, as those of a trivalent ion, so its 4f moments and levels are left out unless a method treats that shell by name."]}, "caution": "Some of these results are doubtful; see the notes after them.", "values": {"bulk_modulus_in_GPa": 69, "shear_modulus_in_GPa": 44, "Young's_modulus_in_GPa": 110}, "structure": {"cell": {"a": 3.523}, "sites": [["Tm", "1a", 0, 0, 0], ["Zn", "1b", 0.5, 0.5, 0.5]], "relaxed_in": "PBE0", "starting_structure": "a measured one from the Crystallography Open Database"}, "notes_on_the_results": {"notes": ["The DFT code strained the relaxed crystal in PBE0. Its stresses are corrected for a coarse k-mesh by runs of r²SCAN. r²SCAN has next to no gap there, so that correction is rough. With unscreened exchange a metal's shear constants may be further off.", "Elastic constants in GPa (atoms relaxed under strains of about 2%): C₁₁ = 107, C₁₂ = 50.2, C₄₄ = 60.2.", "A polycrystal, by Hill's mean: bulk modulus 69.0 GPa, shear modulus 44.4 GPa, Young's modulus 110 GPa, Poisson's ratio 0.24.", "With 1,372 k-points on the coarse mesh in place of 1,331, the bulk and shear moduli are 68.6 and 43.8 GPa, and single strains' stiffnesses move by up to 3%.", "Held at the hybrid's lattice and not its own, and with its atoms relaxed, r²SCAN gives a bulk modulus of 64.4 GPa and a shear modulus of 39.5 GPa."], "on_the_method": {"caveats": ["With 1,372 k-points on the coarse mesh in place of 1,331, the bulk and shear moduli are 68.6 and 43.8 GPa, and single strains' stiffnesses move by up to 3%."]}}, "run_times": {"this_calculation": ["r²SCAN relaxation in a fixed cell for the elastic constants (2 atoms, 23×23×23 k-mesh, 1 step): 6 s on 4 vCPUs (AMD EPYC).", "r²SCAN relaxation in a fixed cell for the elastic constants, 2 runs (2 atoms, 23×23×23 k-mesh, 1 step): 12 to 18 s each on 16 vCPUs.", "PBE0 relaxation in a fixed cell for the elastic constants, 2 runs (2 atoms, 11×11×11 k-mesh, 1 step): 69 s to 2.4 min each on 16 vCPUs (AMD EPYC).", "r²SCAN single point for the elastic constants, 6 runs (2 atoms): from 3 s (11×11×11 k-mesh) to 19 s (23×23×23 k-mesh) on 4 vCPUs (AMD EPYC), summing to 49 s.", "PBE0 single point for the elastic constants, 2 runs (2 atoms, 1,372 k-points): 75 s to 2.0 min each on 16 vCPUs (AMD EPYC).", "Together these used 2.0 vCPU-hours."]}}